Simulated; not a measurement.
{"formula": "BaAgIn2Ga", "space_group": "I4mm", "property": "optical response and colour of a metal", "method": {"name": "r²SCAN", "program": "dft", "known_error": "In our tests on 21 metals, its reflectance near 633 nm missed the measured one by 4 percentage points in the median, but by 19 to 28 in copper, TiN and AuAl₂, and in an earlier test by 38 in VN."}, "notes": ["The spectrum is that of independent particles, without local fields or spin–orbit coupling. The free electrons' damping isn't calculated, but taken as 0.1 eV. The transitions between bands are smeared by 0.1 eV, and their lifetimes, which would smooth peaks and dips, are left out.", "A reflectance is a flat surface's at normal incidence, and the colour is that of its mirror reflection in daylight. They and ε are means over polarisations. The film is free-standing and has that mean ε, and the sunlight is AM1.5G. The sphere is far smaller than the wavelength, and a value for a range is a mean over photon energy. The dip is the lowest clear local minimum from 390 to 750 nm, and its place is only rough.", "r²SCAN puts the filled d bands of Ag too high, so any transitions from them begin too low, in a true metal by some tenths of an eV.", "The lowest plasmon is taken as the first energy at which ε₁ rises through zero with an ε₂ under 2, or under 5 if that zero is sharp. The strongest peak of energy loss can lie far higher. Over 8 eV ε₁ often grazes zero, so the plasmon can be many eV wide, and another zero could have counted. Its energy hasn't been tested against measurement."], "values": {"unscreened_plasma_energy_of_free_electrons_eV": 5.21, "least_unscreened_plasma_energy_over_polarisations_eV": 4.57, "polarisation_of_plasmon_and_onset": "across c", "lowest_plasmon_eV": 10.62, "interband_onset_eV": null, "reflectance_percent": {"450 nm": 57, "550 nm": 56, "633 nm": 61, "650 nm": 62}, "permittivity_at_633_nm": {"ε1": -7.1, "ε2": 18}, "dip_in_reflectance": {"wavelength_nm": 490, "reflectance_percent": 54}, "interband_ε2": {"0.5 eV": 20, "0.75 eV": 15, "1 eV": 19, "1.25 eV": 25, "1.5 eV": 28, "2 eV": 17, "3 eV": 13, "5 eV": 3.8}, "plasmonic_quality_−ε1/ε2_at_633_nm": 0.38, "colour_CIELAB": {"L*": 80, "a*": 3, "b*": 0, "C*": 3}, "sunlight_absorbed_by_an_opaque_piece_percent": 39, "daylight_through_a_10_nm_film_percent": 26, "width_of_hyperbolic_range_eV": 0.0, "absorption_of_a_small_sphere_in_water_um2_per_um3": {"400 to 700 nm": 15, "700 to 1350 nm": 5.7}, "mean_interband_ε2_from_800_to_2500_nm": 21}, "structure": {"cell": {"a": 4.657, "c": 12.05}, "sites": [["Ba", "2a", 0, 0, 0], ["Ag", "2a", 0, 0, 0.3873], ["In", "4b", 0, 0.5, 0.2481], ["Ga", "2a", 0, 0, 0.6064]], "relaxed_in": "r²SCAN", "starting_structure": "a guess, made by putting other elements into another crystal's structure, and relaxing or resizing it with learned potentials"}, "ground_state": {"method": "r²SCAN", "program": "dft", "energy_above_hull_meV_per_atom": 0, "magnetic_order": "none"}, "notes_on_the_results": {"notes": ["The free electrons' plasma energy is 5.21 eV (5.5 across c and 4.6 along c). The plasmon is given for light polarised across c, where the crystal conducts best. That polarisation's ε₁ first rises through zero at 0.97 eV, but with an ε₂ of 19 that is too damped to count as a plasmon. The lowest zero that is sharp, or has little loss, is the plasmon at 10.62 eV.", "Up to 8 eV, the mean ε₂ of the transitions between bands has a local peak of 32 at 1.6 eV. For light polarised across c, the ε₂ of the transitions between bands is already over 1 at 0.3 eV, the lowest energy that is looked at, so no onset is given. A clear window, in which it stays under 1 just above the plasmon, is looked for only where the plasmon lies under 5 eV.", "At 633 nm, by axis, ε is −12 + 19i across c and 3.6 + 16i along c. Depending on the polarisation, it reflects 68% across c and 47% along c, a contrast of 21 points.", "The absorption of a small sphere of it in water has no strong, clear peak between 0.5 and 5 eV, but rises to 129 μm² per μm³ by 5 eV. The sphere's plasmon needs ε₁ near −3.5 and a small ε₂.", "From 1.59 eV to 2.79 eV, ε₁ is negative for one polarisation and positive for another, and that is the widest of several such stretches. But to count as hyperbolic it has to be larger in size than ε₂ in both, and no such range is 0.05 eV wide. Within that stretch it comes nearest at 1.72 eV, where ε is −17 + 37i across c and 5.4 + 14i along c."]}, "run_times": {"this_property": ["r²SCAN single point with independent-particle optics (5 atoms, 512 k-points, 42 empty bands, k·p interpolation between the k-points): 14 min on 4 vCPUs (AMD EPYC)."]}}